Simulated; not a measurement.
{"formula": "Sr6SeS5", "space_group": "C2/m", "property": "Seebeck coefficient against doping and temperature", "of": {"carriers": "holes"}, "method": {"name": "Boltzmann equation at a constant relaxation time, on r²SCAN's bands with spin–orbit coupling and without rVV10", "program": "The DFT code and BoltzTraP2 26.3.1", "known_error": "In our only tests with gaps over 1 eV in r²SCAN, on three oxides and TiCoSb, whose gaps reach 2.2 eV, it fell short of all 14 measured coefficients, typically by a third."}, "notes": ["BoltzTraP2 interpolated the bands from 393 k-points that symmetry leaves distinct, and misses further points near the edges by about 2 meV.", "Each mass is that of one parabolic band with as many holes and the same conductivity or Seebeck coefficient.", "The values without an axis are for grains of all orientations side by side. In so low a symmetry the axes are the conductivity's principal ones, which are found anew at each doping and temperature.", "While one sign of carrier conducts, the coefficient depends on how the relaxation time changes with energy, and not on its length. The second set of values has scattering in proportion to the density of states, which in doped crystals missed measurements by more, nearly always falling short, and sometimes had the wrong sign.", "Doping only moves the Fermi level in the static crystal's bands, which is crude at 10²¹ per cm³. Phonon drag and polarons are left out, and whether the crystal can be so doped or so heated isn't calculated.", "The remaining notes are on the crystal's structure and ground state.", "The gap in r²SCAN+rVV10 is typically 20 to 30% too narrow, by our tests."], "caution": "Some of these results are doubtful; see the notes after them.", "values": {"net_doping_per_cm3": [1e+18, 1e+19, 1e+20, 1e+21], "seebeck_coefficient_microvolt_per_K": {"300 K": [534, 338, 160, 63], "600 K": [645, 448, 258, 113], "900 K": [712, 514, 320, 148]}, "seebeck_coefficient_with_scattering_by_density_of_states_microvolt_per_K": {"300 K": [466, 273, 104, 20], "600 K": [566, 369, 181, 44], "900 K": [627, 430, 236, 72]}, "seebeck_coefficient_by_axis_microvolt_per_K": {"best conducting": {"300 K": [533, 337, 160, 65], "600 K": [646, 448, 259, 114], "900 K": [713, 515, 321, 149]}, "second": {"300 K": [535, 338, 159, 62], "600 K": [644, 446, 256, 112], "900 K": [710, 512, 318, 149]}, "third": {"300 K": [536, 339, 160, 62], "600 K": [645, 448, 258, 113], "900 K": [712, 514, 320, 146]}}, "conductivity_over_relaxation_time_1e18_per_ohm_m_s": {"300 K": [0.03, 0.29, 2.8, 22], "600 K": [0.026, 0.26, 2.5, 21], "900 K": [0.022, 0.22, 2.2, 19]}, "conductivity_over_relaxation_time_by_axis_1e18_per_ohm_m_s": {"best conducting": {"300 K": [0.03, 0.3, 2.8, 23], "600 K": [0.026, 0.26, 2.5, 22], "900 K": [0.022, 0.22, 2.2, 19]}, "second": {"300 K": [0.03, 0.3, 2.8, 22], "600 K": [0.026, 0.26, 2.5, 21], "900 K": [0.022, 0.22, 2.1, 18]}, "third": {"300 K": [0.029, 0.29, 2.8, 22], "600 K": [0.025, 0.25, 2.5, 21], "900 K": [0.022, 0.22, 2.1, 18]}}, "fermi_level_below_the_valence_band_top_eV": {"300 K": [-0.09, -0.03, 0.05, 0.21], "600 K": [-0.25, -0.13, 0.0, 0.19], "900 K": [-0.44, -0.26, -0.08, 0.15]}, "conductivity_mass_in_electron_masses": {"300 K": [0.95, 0.96, 1.0, 1.3], "600 K": [1.1, 1.1, 1.1, 1.3], "900 K": [1.3, 1.3, 1.3, 1.5]}, "seebeck_mass_in_electron_masses": {"300 K": [1.4, 1.4, 1.4, 2.1], "600 K": [1.6, 1.6, 1.7, 2.1], "900 K": [1.8, 1.8, 1.8, 2.0]}, "highest_power_factor_over_relaxation_time_1e10_W_per_m_K2_s": {"300 K": 8.8, "600 K": 27, "900 K": 41}, "doping_at_that_power_factor_per_cm3": {"300 K": 1e+21, "600 K": 1e+21, "900 K": 9e+20}, "seebeck_coefficient_at_that_power_factor_microvolt_per_K": {"300 K": 63, "600 K": 113, "900 K": 153}, "with_a_coefficient_of_at_least_100_microvolt_per_K": {"highest_power_factor_over_relaxation_time_1e10_W_per_m_K2_s": {"300 K": 7.3}, "doping_at_that_power_factor_per_cm3": {"300 K": 2e+20}, "seebeck_coefficient_at_that_power_factor_microvolt_per_K": {"300 K": 122}}, "gap_of_these_bands_eV": 2.77}, "structure": {"cell": {"a": 7.416, "b": 12.844, "c": 7.414, "beta": 109.48}, "sites": [["Sr", "4i", 0.2543, 0, 0.7466], ["Sr", "8j", 0.2464, 0.3306, 0.7477], ["Se", "2a", 0, 0, 0], ["S", "2d", 0, 0.5, 0.5], ["S", "4g", 0, 0.3333, 0], ["S", "4h", 0, 0.1659, 0.5]], "relaxed_in": "r²SCAN+rVV10", "starting_structure": "a calculated one from the Alexandria database"}, "ground_state": {"method": "r²SCAN+rVV10", "program": "dft", "energy_above_hull_meV_per_atom": 4, "magnetic_order": "none"}, "notes_on_the_results": {"notes": ["The bands have a gap of 2.77 eV, against a gap of 2.83 eV without spin–orbit coupling.", "Within 0.3 eV of their top, the valence bands have maxima at Γ (one valley, shared by 2 bands) and at Γ (one valley, 0.17 eV lower).", "The highest power factor is sought among the dopings of 10¹⁷ to 10²¹ per cm³ that give the coefficient the carriers' own sign, and leave the Fermi level within 0.5 eV of the gap. At 300 and 600 K it is still rising at one of those limits. At 300 K its coefficient is under 100 μV/K in size, so the carriers' own conduction of heat would leave a poor thermoelectric."]}, "run_times": {"this_property": ["r²SCAN single point, 2 runs (12 atoms): 9 s (3×3×3 k-mesh) and 21 s (5×5×5 k-mesh) on 4 vCPUs (AMD EPYC).", "r²SCAN single point with band energies (12 atoms, 3×3×3 k-mesh, bands at 77 k-points): 9 s on 16 vCPUs (AMD EPYC).", "r²SCAN single point with band energies, 2 runs (12 atoms, 3×3×3 k-mesh): 11 s (bands at 17 k-points) and 13 s (bands at 18 k-points) on 4 vCPUs (AMD EPYC).", "r²SCAN+SOC single point with band energies, 3 runs (12 atoms, 3×3×3 k-mesh): from 31 s (bands at 207 k-points) to 38 s (bands at 39 k-points) on 16 vCPUs, summing to 1.8 min.", "BoltzTraP2, band interpolation and Boltzmann transport (12 atoms, 15 bands, 393 irreducible k-points): 6 s on 4 vCPUs (AMD EPYC).", "BoltzTraP2, band interpolation and search for valleys (12 atoms, 15 bands, 393 irreducible k-points): 3 s on 4 vCPUs (AMD EPYC).", "Together these used 35 vCPU-minutes."]}}